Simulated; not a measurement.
{"fragment": "H", "formula": "H", "covered_by": "I*, 7 in the cell, or 6.3 a nm²", "face": "CoSi₂(111)", "about": "Part of a network of reactions for the thermal atomic layer deposition of CoSi2 on itself. The slab was cut from the crystal at rev-vdW-DF2's lattice (a = 5.349 Å), and is 10.7 Å thick, with its lowest 50% of atoms held and Si outermost. In rev-vdW-DF2 it had the lowest surface energy of 18 endings of 9 low-index faces that aren't polar, each in its smallest cell, at chemical potentials midway between those of the film's equilibria with its two neighbouring solids. In rev-vdW-DF2's tests of this slab with Cl, CO and an adatom, a finer k-mesh than the energies' moved an energy of adsorption by up to 0.02 eV (1.6%), a wider cell (where the site was the same) by 0.01 eV (1.2%), and more held layers by 0.09 eV (7.5%), where the percentages are of those energies' mean size.", "method": "Plane-wave PAW DFT in our DFT code. rev-vdW-DF2 made the structures and vibrations, from starts that learned potentials proposed, and r²SCAN+rVV10, optB88-vdW and RPBE are single points on those structures. optB88-vdW is close kin to rev-vdW-DF2, so their agreement shows little. RPBE has no dispersion, so it binds large fragments too weakly, to the slab and to each other. A star marks what is adsorbed. Energies are electronic, with no zero-point energy unless they say so. PET-MAD ran with D3 dispersion. The slab is Co36Si72, with its lowest 54 atoms held, in a cell of 1.12 nm² by 27.5 Å, with a dipole correction. Its k-mesh is 2×2 shifted for structures and 3×3 shifted for energies, which are extrapolated from a Gaussian smearing of 0.2 eV. Each energy had a search for lower electronic states. rev-vdW-DF2's also tested for a magnet, and the other methods have spin only where it found one. In a bond or a structure the slab's atoms are marked (s) and the layer's (l), and z is from the slab's highest atom under the layer alone. Atoms count as bonded within 1.22 times the sum of their covalent radii plus 0.1 Å, and hollows of different stacking aren't told apart. Wavenumbers are with the slab held still, so by the reduced mass the stretch of a bond to one of its atoms is too low, by up to about half where that atom is much the lighter. The layer is held still too, so the stretch of a heavy atom's bond to one of its light atoms can be several times too low. The layer's copies are spectators, and whatever the equation names is added to them. Every structure has that same count, which stay whole on the slab but are arranged anew, and its energy is taken against the layer alone, as its own search arranged it, which needn't be the lowest way. What is added can squeeze the spectators into the rest of a small cell, which can cost more than on a wide face at this coverage. Only a metal atom that is added, bare or in a complex, may bond to spectators, and not if one of its ligands is their like. Any other bond to one counts as another species, and so as another step. Whether such a layer would form, or last at a process's temperature, isn't tested here.", "the_layer_alone_in_rev-vdW-DF2": {"copies_by_their_bonds": {"I to 1 Co and 1 Si": 7}}, "known_errors": ["Against 9 binding energies of H, O and small molecules on Ru, Rh and Ir, derived from measurements, the mean absolute error was 0.33 eV (29% of the mean size) in rev-vdW-DF2, 0.49 (43%) in r²SCAN+rVV10, 0.33 (29%) in optB88-vdW and 0.29 (25%) in RPBE. In rev-vdW-DF2, all of them were too strong. RPBE's error is mostly that of NH₃ and two alkanes, which it binds too weakly or not at all. In rev-vdW-DF2, 7 differences between them of over 0.2 eV (0.61 on average) were 25% off, and 100% had the right sign. So rev-vdW-DF2 missed our pass mark (0.2 eV and 25%, with differences under 50% off and 85% right in sign). Trends between faces are barely tested. No measured case had a halogen, a precursor or a large ligand, or was on Mo or a compound.", "That check is of clean faces. Among spectators only two values were checked, water's binding among O on Ru and CO's barrier to burning among O on Rh (with 0.44 of a layer, against the measured 0.5), and the mean absolute error was 0.18 eV (20% of the mean size) in rev-vdW-DF2, 0.33 (37%) in r²SCAN+rVV10, 0.18 (21%) in optB88-vdW and 0.27 (30%) in RPBE. These are too few for a pass.", "A lower arrangement may exist. A fragment that is no step's reactant has seldom had such a start.", "Of 161 random states and tops on covered faces, a search twice as long from another seed found one lower by over 0.1 eV for 29 (18%), by 1.12 eV at most, and only a higher one for 25. It found one for 1 of the 2 that had none.", "In 14 random cases with no spin in the narrower cells, VASP's r²SCAN+rVV10 gave the saddles' heights over their two ends within 0.008 eV of this program's on average (1.0% of their mean size), and 0.04 eV at worst."], "search": "The learned potential PET-MAD relaxed 65 starts, and then 32 changes to the lowest. Some were set aside, as a spectator rose out of contact with the slab (5 starts). Another learned potential relaxed the lowest again. DFT relaxed 5 of the proposed structures.", "reaction": "0.5 H2(g) → H*", "its_energy_eV": {"covered": {"rev-vdW-DF2": -0.27, "r²SCAN+rVV10": -0.46, "optB88-vdW": -0.21, "RPBE": -0.13, "range": "0.33 eV, 123% of their mean size (0.25 eV without RPBE)", "signs": "agree"}, "clean": {"rev-vdW-DF2": -0.35, "r²SCAN+rVV10": -0.5, "optB88-vdW": -0.31, "RPBE": -0.27}}, "rise_from_the_clean_face_eV": {"rev-vdW-DF2": 0.09, "r²SCAN+rVV10": 0.05, "optB88-vdW": 0.1, "RPBE": 0.14, "range": "0.09 eV, of values near zero (0.05 eV without RPBE)", "signs": "agree"}, "in_rev-vdW-DF2": {"bonded": "H to 1 Co and 1 Si", "bonded_on_the_clean_face": "H to 1 Co and 1 Si", "bonds_to_the_slab_Å": {"H1–Co(s)": [1.55], "H1–Si(s)": [1.81]}, "bader_charge_e": -0.3, "work_function_eV": {"the_layer_alone": 4.61, "with_it": 4.56}, "wavenumbers_cm-1": "466 640 1751", "to_the_nearest_spectators_Å": ["H1–I(l) 3.02", "H1–I(l) 3.36", "H1–I(l) 3.41"], "structure_Å": "H1 0.00 0.00 0.86; Co(s) 0.43 0.35 -0.59; Si(s) -1.43 -0.67 -0.03; I(l) -2.73 0.38 2.10; I(l) -0.73 -3.05 2.08; I(l) 2.75 -0.91 2.66"}, "run_times": ["a search for a fragment's layers with the learned potential PET-MAD (119 atoms): 2,226 s on 16 vCPUs (AMD EPYC).", "anneals by molecular dynamics, and relaxations with a learned potential, and not DFT (115 atoms): 109 s on one shared H100.", "relaxations with a learned potential, and not DFT, 2 runs (115 to 116 atoms): 1 to 2 s each on one shared H100.", "rev-vdW-DF2 relaxation of a slab in our DFT code, 10 runs (115 to 116 atoms): 82 to 417 s each on 16 vCPUs (AMD EPYC, Intel Xeon).", "rev-vdW-DF2 single point on a slab in our DFT code, with a search for lower electronic states, 5 runs (115 to 116 atoms): 25 to 503 s each on 16 vCPUs (AMD EPYC, Intel Xeon).", "a search for a fragment's poses with the learned potential PET-MAD (109 atoms): 80 s on 16 vCPUs (Intel Xeon).", "a search for a fragment's poses among spectators with the learned potential PET-MAD (116 atoms): 415 s on 16 vCPUs (AMD EPYC).", "r²SCAN+rVV10 single point on a slab in our DFT code, with a search for lower electronic states, 3 runs (115 to 116 atoms): 145 to 247 s each on 16 vCPUs (AMD EPYC).", "optB88-vdW single point on a slab in our DFT code, with a search for lower electronic states, 3 runs (115 to 116 atoms): 47 to 246 s each on 16 vCPUs (AMD EPYC, Intel Xeon).", "RPBE single point on a slab in our DFT code, with a search for lower electronic states, 3 runs (115 to 116 atoms): 46 to 72 s each on 16 vCPUs (AMD EPYC).", "rev-vdW-DF2 force constants of an adsorbate by finite differences in our DFT code (116 atoms): 193 s on 16 vCPUs (Intel Xeon)."]}